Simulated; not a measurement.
{"formula": "Rh2VSi", "space_group": "Cmcm", "property": "magnetic ground state among collinear orders", "method": {"name": "r²SCAN", "program": "dft", "known_error": "On metals of V to Ni other than oxides and halides in our tests, it told rightly whether a magnet has a net moment or is an antiferromagnet in 82 of 96, made strong magnets' net moments 14% too large on average, and gave moments to 13 of 22 that have no magnetic order. Its competing phases and elements may have used any of our builds. Put on one zero, their energies agreed within 0.13 meV per atom in nine of ten, but about one magnetic run in fifty ended in another state."}, "notes": ["The moments are spins alone, and a site's is that within a sphere whose radius is about 0.4 of its atom's shortest bond.", "Plain r²SCAN's moments in the antiferromagnetic metals that we tested were about right where the measured ones are large, but 1 to 2 μB too high where those are about 2 μB or less. Plain r²SCAN also gives moments, small or large, to many metals that have no magnetic order."], "caution": "Some of these results are doubtful; see the notes after them.", "structure": {"cell": {"a": 2.836, "b": 10.599, "c": 7.128}, "sites": [["Rh", "8f", 0, 0.1291, 0.0464], ["V", "4c", 0, 0.4711, 0.25], ["Si", "4c", 0, 0.7562, 0.25]], "relaxed_in": "r²SCAN", "starting_structure": "a calculated one from the Alexandria database"}, "values": {"magnetic_order": "antiferromagnetic", "kind_of_order_is_decided_in_this_method": true, "net_moment_μB_per_formula_unit": 0.0, "site_moments_μB": {"Rh": [0.07, -0.07], "V": [1.47, -1.47]}, "list_of_orders": [{"order": "the ground state's order (spins opposed in none of the V–V pairs at 2.83 Å, all at 3.62 Å and all at 5.48 Å)", "energy_meV_per_magnetic_atom": -4.9}, {"order": "parallel spins", "energy_meV_per_magnetic_atom": 0}, {"order": "spins opposed in half of the V–V pairs at 2.83 Å, none at 3.62 Å and 1/4 at 5.48 Å", "energy_meV_per_magnetic_atom": 3.3}, {"order": "spins opposed in none of the V–V pairs at 2.83 Å, half at 3.62 Å and all at 5.48 Å", "energy_meV_per_magnetic_atom": 4.0}, {"order": "spins opposed in all of the V–V pairs at 2.83 Å, none at 3.62 Å and half at 5.48 Å", "energy_meV_per_magnetic_atom": 40}]}, "ground_state": {"method": "r²SCAN", "program": "dft", "energy_above_hull_meV_per_atom": 18}, "notes_on_the_results": {"notes": ["By their coarse meshes of k-points, the list's energies can be several meV off.", "Spins are parallel out to 2.84 Å, and opposed in all of the V–V pairs at 3.62 Å and in all at 4.60 Å. The spins form alternating (011) layers, 3.0 Å apart.", "This is the lowest state found from 13 collinear starts. The list's distances and energies, per V, are from rougher runs with fewer k-points, on the structure relaxed from parallel spins. With the two compared states relaxed and with the full k-points, this state lies 5.3 meV per V below parallel spins. The list leaves out further states, from +4.3 up."]}}